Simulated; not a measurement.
{"material": "amorphous MgAl₂O₄", "defect": "O vacancy", "method": "These results are calculated by density functional theory, in the hybrid HSE06 unless a key names another functional. The film is modelled by 6 periodic cells, with no surface, which were chosen from 8 for a low energy and a wide gap. First the learned potential PET-MAD-S 1.6 quenched them from the melt at about 60 K/ps, with springs to keep hot anions from pairing. r²SCAN then aged each by keeping whichever of over 100 local disturbances lowered it, and r²SCAN+rVV10 relaxed it to zero stress. Plain r²SCAN then relaxed its atoms once more. Each site is a random O atom of a cell. The film only relaxes about the defect, and isn't melted or annealed with it. The search can move the defect by a bond or more, and to another place at each charge. Our plane-wave PAW DFT code relaxed each charge at fixed volume and spin, first in r²SCAN (500 eV) from distorted starts and from the neighbouring charges' structures, and then in HSE06 (450 eV) from the best of those, at the k-point (¼, ¼, ¼), with Γ too for the band edges. Spin–orbit coupling and zero-point motion are left out. Charged cells have Kumagai and Oba's correction, and vertical levels that of Gake et al., both in our own code, with the film's dielectric constants from perturbation theory in r²SCAN, at Γ in one to three of its cells. A carrier that is trapped away from the defect gets a point charge of its own, even in a neutral cell. With a distant carrier the correction is rough, and can be off by more than the error stated below.", "known_error": "In our tests, mostly on vacancies, H and main-group guests in oxides and nitrides, a site's thermodynamic level in HSE06 moved by 0.05 eV in VASP at the same structures (root mean square), by 0.2 in a cell four times as large, and by 0.2 with 60% more starts, which moved a mean of six sites by 0.1. Most hardly moved, and a few by 1 eV or more. Those starts moved HSE06's vertical levels by 0.4 eV, and formation energies in both HSE06 and r²SCAN by 0.2, apart from two sites in Si₃N₄. Where we compared them, HSE06's gaps of such cells lay from about 1.5 eV under measured ones (SiO₂ and AlN) to about 1 over (Nb₂O₅), so whether a level near an edge is in a real film's gap isn't settled.", "check_against_measurements": "In HSE06, eleven vertical levels in amorphous oxides were 0.9 eV from measured absorption, photoemission and detrapping energies (root mean square), which misses our bar of 0.6, though an absorption also has the attraction that these leave out. The error in a change was 1.2 eV, against 2.1 for predicting none. HSE06's thermodynamic levels in two silicate glasses failed against redox potentials in melts: under 80% of pairs were in order, and changes were worse than predicting none. A melt compensates each charge and these cells don't, and the errors follow the defect's charge, by about 1 eV for each unit.", "definitions": "A level is the Fermi level at which two relaxed charges are equal in energy, whatever barrier lies between them. A vertical level keeps the atoms of its first charge, and has no attraction between electron and hole. Each method's edges are its own highest filled and lowest empty levels of the same cell with nothing added. They can be tail states, and they and the film's own traps can lie on the miscoordinated atoms that a fast quench leaves. U is the level at which a charge gains an electron less that at which it loses one. It is given only at sites where every carrier is on or beside the defect, so its mean needn't be the difference of the mean levels. A carrier counts as spread if under about half of it lies in a sphere of 15 atoms' volume. So small a cell can't hold a shallow, hydrogen-like state. A state with no unpaired electron is spin-restricted. Each method has its own state of each charge, which is the lowest that it found, except that one with a spread carrier has to be 0.7 eV lower to count, and one with a carrier trapped elsewhere 0.5 eV. Charges that weren't tried can be lower, as the film itself can trap further carriers. A bond is any contact within 0.45 Å of the covalent radii's sum that no third atom bridges at over 80°. But two cations, or two anions, that have two N or O neighbours in common count as bonded only if they share a filled orbital near the gap. Formation energies have the Fermi level at the method's own valence edge, and exchange atoms with O₂ molecules. They leave out what the glass itself gained, where undoing the defect shows a gain. That as first relaxed is of the vacancy where it was made, with no search. An atom's spin or share is that in its Voronoi cell. Where a state lists contacts between the film's cations, two that have an N or O neighbour in common appear only if they share a filled orbital near the gap. A real bond can be missing from that list.", "charges_tried": ["+2", "+1", "0", "−1", "−2"], "site": "1 of 6", "place_angstrom": [6.65, 9.45, 1.67], "bonds_of_the_O_that_was_there_in_r2scan": "Al at 1.79, Al at 1.90, Al at 1.99, Mg at 2.06 Å", "the_host_cells_atoms_by_number_of_bonds_in_r2scan": {"Al": {"4": 15, "5": 14, "6": 1}, "Mg": {"4": 8, "5": 6, "6": 1}, "O": {"2": 1, "3": 34, "4": 25}}, "structure_before_relaxing_made_from_the_r2scan_host": {"lattice_angstrom": [[10.447, 0.019, -0.04], [0.021, 10.266, 0.181], [-0.04, 0.179, 10.483]], "positions_angstrom": {"Al1": [1.26, 9.81, 3.85], "Al2": [0.5, 5.47, 6.06], "Al3": [0.88, 9.59, 0.73], "Al4": [9.5, 1.02, 5.87], "Al5": [7.28, 7.59, 9.92], "Al6": [8.82, 6.41, 8.09], "Al7": [5.81, 3.59, 3.94], "Al8": [3.01, 1.25, 1.59], "Al9": [2.69, 9.31, 6.82], "Al10": [2.61, 4.46, 4.42], "Al11": [8.78, 2.96, 1.05], "Al12": [8.59, 1.31, 3.38], "Al13": [6.08, 1.05, 8.55], "Al14": [-0.02, 8.35, 6.32], "Al15": [10.11, 1.51, 8.99], "Al16": [6.67, 5.59, 6.21], "Al17": [2.53, 4.34, 1.5], "Al18": [4.44, 6.99, 9.82], "Al19": [10.18, 4.74, 2.85], "Al20": [4.85, 5.85, 2.76], "Al21": [2.59, 7.57, 1.63], "Al22": [6.97, 7.8, 2.28], "Al23": [10.04, 7.88, 3.13], "Al24": [8.16, 9.79, 7.99], "Al25": [4.93, 3.29, 6.98], "Al26": [8.31, 9.95, 0.69], "Al27": [6.52, 5.01, 0.51], "Al28": [3.02, 1.26, 8.93], "Al29": [1.56, 2.87, 6.96], "Al30": [5.95, 0.3, 2.87], "Mg31": [8.68, 3.75, 5.47], "Mg32": [3.55, 6.3, 6.71], "Mg33": [9.9, 6.55, 0.6], "Mg34": [7.75, 8.5, 5.01], "Mg35": [5.0, 9.57, 0.45], "Mg36": [0.29, 4.43, 9.39], "Mg37": [1.4, 7.34, 9.02], "Mg38": [5.56, 8.5, 7.25], "Mg39": [3.33, 4.59, 9.17], "Mg40": [4.09, 8.54, 4.29], "Mg41": [5.49, 2.54, 1.22], "Mg42": [0.75, 2.35, 4.04], "Mg43": [7.63, 3.83, 8.84], "Mg44": [6.4, 1.0, 5.35], "Mg45": [3.48, 1.31, 4.71], "O46": [8.1, 4.94, 7.19], "O47": [8.33, 7.61, 3.38], "O48": [6.29, 2.11, 3.04], "O49": [1.29, 7.9, 0.38], "O50": [3.16, 6.56, 8.63], "O51": [5.9, 4.55, 2.19], "O52": [6.51, 10.25, 7.29], "O53": [3.9, 7.97, 0.52], "O54": [0.26, 6.43, 2.46], "O55": [2.41, 2.96, 5.32], "O56": [3.41, 2.98, 7.92], "O57": [8.26, 8.09, 8.47], "O58": [1.31, 1.8, 8.44], "O59": [5.7, 8.05, 9.17], "O60": [10.15, 0.65, 4.17], "O61": [3.54, 2.92, 1.36], "O62": [8.13, 1.91, 5.16], "O63": [8.53, 8.11, 0.65], "O64": [0.98, 4.48, 7.48], "O65": [10.07, 4.85, 4.65], "O66": [2.24, 0.46, 0.18], "O67": [4.96, 10.26, 4.51], "O68": [8.47, 1.17, 1.51], "O69": [6.98, 4.56, 4.82], "O70": [6.47, 6.74, 0.97], "O71": [3.47, 0.06, 7.75], "O72": [7.61, 5.84, 9.54], "O73": [9.95, 10.44, 10.28], "O74": [6.72, 7.32, 6.18], "O75": [9.02, 9.45, 6.33], "O76": [9.4, 4.67, 1.2], "O77": [1.54, 4.07, 2.99], "O78": [4.29, 4.69, 4.03], "O79": [7.11, 3.31, 0.3], "O80": [9.12, 1.01, 7.67], "O81": [9.45, 2.94, 2.91], "O82": [1.84, 4.65, 10.42], "O83": [4.72, 1.17, 9.65], "O84": [0.08, 2.43, 6.05], "O85": [3.9, 8.13, 6.25], "O86": [7.34, 0.18, 9.45], "O87": [1.24, 8.59, 7.5], "O88": [9.44, 2.98, 9.72], "O89": [2.2, 10.16, 5.4], "O90": [4.61, 0.6, 1.73], "O91": [6.28, 2.67, 7.94], "O92": [7.46, 10.18, 4.02], "O93": [10.21, 6.29, 9.2], "O94": [5.47, 7.4, 3.31], "O95": [2.14, 5.79, 5.45], "O96": [2.59, 8.63, 3.02], "O97": [5.09, 2.52, 5.4], "O98": [3.23, 5.92, 1.98], "O99": [0.41, 8.31, 4.65], "O100": [2.06, 1.15, 3.04], "O101": [4.9, 5.28, 10.12], "O102": [0.18, 9.35, 2.34], "O103": [5.09, 5.05, 6.88], "O104": [9.89, 6.76, 6.63]}}, "gap_in_hse06_ev": 5.34, "gap_in_r2scan_ev": 4.27, "levels": [{"charges": "+2/+1", "above_valence_edge_in_hse06_ev": 4.56, "below_conduction_edge_in_hse06_ev": 0.78, "above_valence_edge_in_r2scan_ev": 3.61}, {"charges": "+1/0", "above_valence_edge_in_hse06_ev": 3.55, "below_conduction_edge_in_hse06_ev": 1.79, "above_valence_edge_in_r2scan_ev": 2.82}, {"charges": "0/−1", "above_valence_edge_in_hse06_ev": 5.88, "below_conduction_edge_in_hse06_ev": -0.54, "above_valence_edge_in_r2scan_ev": 4.96, "notes_on_hse06": ["Here it lies above the conduction edge, so charge −1 is at best metastable."]}, {"charges": "−1/−2", "above_valence_edge_in_hse06_ev": 4.64, "below_conduction_edge_in_hse06_ev": 0.7, "above_valence_edge_in_r2scan_ev": 3.93}, {"charges": "+2/0", "above_valence_edge_in_hse06_ev": 4.05, "below_conduction_edge_in_hse06_ev": 1.29, "above_valence_edge_in_r2scan_ev": 3.22}, {"charges": "0/−2", "above_valence_edge_in_hse06_ev": 5.26, "below_conduction_edge_in_hse06_ev": 0.08, "above_valence_edge_in_r2scan_ev": 4.44}], "vertical_levels": [{"from_charge": "+1", "to_charge": "+2", "above_valence_edge_in_hse06_ev": 1.72, "below_conduction_edge_in_hse06_ev": 3.62}, {"from_charge": "+1", "to_charge": "0", "above_valence_edge_in_hse06_ev": 5.18, "below_conduction_edge_in_hse06_ev": 0.16}, {"from_charge": "0", "to_charge": "+1", "above_valence_edge_in_hse06_ev": 1.85, "below_conduction_edge_in_hse06_ev": 3.49}, {"from_charge": "−1", "to_charge": "0", "above_valence_edge_in_hse06_ev": 2.43, "below_conduction_edge_in_hse06_ev": 2.91}, {"from_charge": "−1", "to_charge": "−2", "above_valence_edge_in_hse06_ev": 6.0, "below_conduction_edge_in_hse06_ev": -0.66, "notes_on_hse06": ["Here it lies within the conduction band."]}, {"from_charge": "−2", "to_charge": "−1", "above_valence_edge_in_hse06_ev": 3.19, "below_conduction_edge_in_hse06_ev": 2.15}], "u_by_charge_in_hse06_ev": {"+1": -1.01, "0": 2.33, "−1": -1.24}, "neutral_formation_energy_as_first_relaxed_in_hse06_ev": 6.5, "neutral_formation_energy_as_first_relaxed_in_r2scan_ev": 6.82, "states_in_hse06": [{"charge": "+2", "unpaired_electrons": 0, "lowest_of_the_charges_tried_at_fermi_levels": "below 4.05 eV", "formation_energy_in_hse06_ev": -1.62, "formation_energy_in_r2scan_ev": 0.38, "correction_included_in_hse06_ev": 0.7, "unpaired_electrons_tried_in_either_method": [0], "starts": {"HSE06": 1, "r²SCAN": 9}, "largest_force_ev_per_angstrom": 0.033, "relaxed_positions_of_atoms_that_moved_over_0.15_angstrom": {"Al4": [9.44, 0.91, 5.72], "Al5": [7.15, 7.87, 10.1], "Al6": [8.84, 6.53, 8.27], "Al7": [5.75, 3.72, 4.03], "Al8": [3.17, 1.17, 1.6], "Al12": [8.59, 1.13, 3.22], "Al16": [6.67, 5.57, 6.42], "Al17": [2.68, 4.26, 1.5], "Al19": [10.42, 4.83, 2.82], "Al20": [4.97, 6.07, 2.72], "Al21": [2.36, 7.41, 1.71], "Al22": [7.03, 8.08, 2.43], "Al26": [8.5, 10.25, 0.47], "Al27": [6.65, 5.24, 0.64], "Al28": [3.04, 1.4, 8.81], "Al29": [1.32, 2.87, 6.78], "Al30": [5.75, 0.48, 3.02], "Mg31": [8.72, 3.53, 4.87], "Mg34": [7.62, 8.26, 4.99], "Mg35": [4.38, 9.57, 0.12], "Mg39": [3.51, 4.61, 9.15], "Mg41": [5.64, 2.85, 1.28], "Mg42": [0.77, 2.28, 3.91], "Mg43": [7.69, 3.64, 8.86], "Mg44": [6.24, 1.15, 5.62], "O46": [7.87, 5.17, 7.68], "O47": [8.42, 7.48, 3.35], "O48": [6.13, 2.2, 3.07], "O49": [1.14, 7.89, 0.35], "O51": [6.03, 4.68, 2.31], "O53": [3.63, 7.89, 0.52], "O54": [0.47, 6.52, 2.38], "O57": [8.26, 8.23, 8.66], "O58": [1.31, 1.8, 8.26], "O59": [5.58, 8.21, 9.31], "O60": [10.12, 0.55, 4.04], "O61": [3.71, 2.84, 1.49], "O62": [7.98, 1.57, 4.91], "O63": [7.9, 8.69, 0.92], "O64": [0.77, 4.4, 7.4], "O65": [10.05, 4.96, 4.55], "O67": [4.95, 10.37, 4.68], "O69": [7.0, 4.46, 5.06], "O70": [6.2, 6.95, 1.22], "O71": [3.42, -0.04, 7.89], "O72": [7.92, 6.27, 10.16], "O73": [10.08, 10.49, 10.21], "O74": [6.64, 7.3, 6.31], "O75": [8.88, 9.37, 6.21], "O76": [9.78, 4.57, 1.18], "O78": [4.33, 4.88, 4.08], "O79": [7.26, 3.53, 0.34], "O80": [9.2, 0.94, 7.52], "O82": [2.02, 4.46, 10.39], "O84": [-0.11, 2.42, 5.8], "O86": [7.46, 0.45, 9.36], "O90": [4.69, 0.24, 1.68], "O92": [7.28, 9.83, 3.31], "O94": [5.57, 7.59, 3.5], "O97": [4.97, 2.62, 5.41], "O101": [5.07, 5.34, 10.16]}}, {"charge": "+1", "unpaired_electrons": 1, "carriers": "on or beside the defect", "formation_energy_in_hse06_ev": 2.94, "formation_energy_in_r2scan_ev": 3.99, "correction_included_in_hse06_ev": 0.14, "atoms_with_most_spin": [{"atom": "Al22", "spin": 0.34, "from_where_the_vacancy_was_made_angstrom": 1.8, "bonds": "O at 1.76, O at 1.76, O at 1.88, O at 2.11 Å"}, {"atom": "Al30", "spin": 0.13, "from_where_the_vacancy_was_made_angstrom": 2.0, "bonds": "O at 1.75, O at 1.76, O at 1.78, O at 1.81 Å"}], "unpaired_electrons_tried_in_either_method": [1], "starts": {"HSE06": 1, "r²SCAN": 20}, "largest_force_ev_per_angstrom": 0.039, "relaxed_positions_of_atoms_that_moved_over_0.15_angstrom": {"Al26": [8.52, 10.05, 0.57], "Mg35": [4.77, 9.52, 0.26], "O63": [8.36, 8.27, 0.76], "O90": [4.73, 0.46, 1.65], "O92": [7.44, 10.12, 3.88]}}, {"charge": "0", "unpaired_electrons": 0, "carriers": "on or beside the defect", "lowest_of_the_charges_tried_at_fermi_levels": "above 4.05 eV and below 5.26 eV", "formation_energy_in_hse06_ev": 6.49, "formation_energy_in_r2scan_ev": 6.82, "shortest_new_or_shortened_unbridged_contacts_between_the_films_cations": ["Al22–Al30 at 2.78 Å", "Al22–Mg35 at 3.04 Å"], "unpaired_electrons_tried_in_either_method": [0, 2], "starts": {"HSE06": 2, "r²SCAN": 22}, "largest_force_ev_per_angstrom": 0.01, "relaxed_positions_of_atoms_that_moved_over_0.15_angstrom": {"Al19": [10.01, 4.75, 2.91], "Al22": [6.77, 7.98, 2.35], "Al26": [8.49, 9.99, 0.62], "Al27": [7.07, 5.07, 0.87], "Mg31": [8.58, 3.77, 5.67], "Mg41": [5.53, 2.67, 1.27], "Mg43": [6.75, 4.38, 8.89], "O46": [7.92, 5.08, 7.29], "O54": [0.11, 6.39, 2.43], "O72": [7.73, 5.98, 9.69], "O76": [8.85, 4.81, 1.42], "O88": [9.73, 2.94, 10.01], "O94": [5.36, 7.33, 3.39], "O101": [5.12, 5.21, 9.95]}}, {"charge": "−1", "unpaired_electrons": 1, "carriers": "on or beside the defect", "formation_energy_in_hse06_ev": 12.37, "formation_energy_in_r2scan_ev": 11.77, "correction_included_in_hse06_ev": 0.21, "O_atoms_that_moved_over_1.2_angstrom_and_may_have_moved_the_defect": 1, "shortest_new_or_shortened_unbridged_contacts_between_the_films_cations": ["Al22–Al30 at 2.80 Å", "Al22–Mg35 at 2.95 Å"], "atoms_with_most_spin": [{"atom": "Al13", "spin": 0.43, "from_where_the_vacancy_was_made_angstrom": 3.8, "bonds": "O at 1.76, O at 1.82, O at 1.85, Mg at 2.93 Å"}, {"atom": "Mg35", "spin": 0.18, "from_where_the_vacancy_was_made_angstrom": 2.0, "bonds": "O at 1.93, O at 1.97, O at 2.52, Al at 2.93, Al at 2.95 Å"}], "other_minima": [{"uncorrected_energy_over_this_in_hse06_ev": -0.24, "unpaired_electrons": 1, "carriers": "some trapped elsewhere in the film"}], "unpaired_electrons_tried_in_either_method": [1], "starts": {"HSE06": 2, "r²SCAN": 29}, "largest_force_ev_per_angstrom": 0.015, "relaxed_positions_of_atoms_that_moved_over_0.15_angstrom": {"Al8": [3.1, 1.4, 1.37], "Al13": [5.96, 0.92, 8.53], "Al17": [2.46, 4.32, 1.65], "Al18": [4.51, 6.8, 9.84], "Al19": [9.97, 4.76, 2.93], "Al22": [6.8, 7.98, 2.35], "Al25": [4.81, 3.32, 6.86], "Al26": [8.43, 9.98, 0.59], "Al27": [7.01, 5.05, 0.86], "Al28": [2.79, 1.28, 9.1], "Mg31": [8.67, 3.69, 5.66], "Mg35": [5.04, 9.4, 0.47], "Mg38": [5.67, 8.4, 7.26], "Mg39": [3.43, 4.25, 9.38], "Mg41": [5.39, 2.76, 1.19], "Mg43": [6.7, 4.3, 8.87], "Mg45": [3.44, 1.35, 4.47], "O50": [3.18, 6.39, 8.72], "O53": [3.93, 7.82, 0.51], "O54": [0.11, 6.39, 2.44], "O55": [2.35, 2.91, 5.16], "O56": [3.22, 3.33, 7.58], "O61": [3.57, 3.04, 2.04], "O64": [0.73, 4.44, 7.42], "O65": [9.88, 4.91, 4.7], "O66": [2.22, 0.28, 0.18], "O71": [3.48, 0.24, 7.87], "O72": [7.7, 5.93, 9.65], "O76": [8.81, 4.82, 1.44], "O77": [1.37, 4.16, 3.05], "O78": [4.31, 4.77, 4.18], "O82": [1.85, 4.55, 10.54], "O83": [3.67, 2.38, 10.14], "O88": [9.69, 2.95, 10.03], "O90": [4.73, 0.67, 1.48], "O91": [5.95, 2.6, 8.02], "O100": [2.07, 1.06, 2.86], "O101": [5.12, 5.14, 10.07], "O103": [5.23, 5.07, 6.95]}}, {"charge": "−2", "unpaired_electrons": 0, "carriers": "on or beside the defect", "lowest_of_the_charges_tried_at_fermi_levels": "above 5.26 eV", "formation_energy_in_hse06_ev": 17.01, "formation_energy_in_r2scan_ev": 15.7, "correction_included_in_hse06_ev": 0.78, "O_atoms_that_moved_over_1.2_angstrom_and_may_have_moved_the_defect": 1, "shortest_new_or_shortened_unbridged_contacts_between_the_films_cations": ["Al13–Mg35 at 2.74 Å", "Al22–Al30 at 2.76 Å"], "unpaired_electrons_tried_in_either_method": [0], "starts": {"HSE06": 1, "r²SCAN": 30}, "largest_force_ev_per_angstrom": 0.04, "relaxed_positions_of_atoms_that_moved_over_0.15_angstrom": {"Al8": [3.06, 1.46, 1.39], "Al13": [5.93, 0.88, 8.67], "Al17": [2.43, 4.34, 1.68], "Al18": [4.52, 6.79, 9.83], "Al19": [9.94, 4.75, 2.94], "Al22": [6.73, 8.02, 2.34], "Al26": [8.49, 9.97, 0.59], "Al27": [6.98, 5.06, 0.87], "Al28": [2.89, 1.29, 9.1], "Mg31": [8.65, 3.7, 5.7], "Mg35": [4.83, 9.57, 0.42], "Mg39": [3.39, 4.29, 9.4], "Mg41": [5.36, 2.77, 1.21], "Mg43": [6.7, 4.27, 8.89], "Mg45": [3.43, 1.34, 4.49], "O46": [7.99, 4.99, 7.31], "O47": [8.19, 7.69, 3.34], "O50": [3.17, 6.36, 8.72], "O53": [3.96, 7.82, 0.49], "O54": [0.05, 6.38, 2.44], "O55": [2.37, 2.89, 5.18], "O56": [3.25, 3.34, 7.62], "O58": [1.28, 1.99, 8.52], "O59": [5.72, 7.83, 9.07], "O61": [3.55, 3.08, 2.13], "O64": [0.73, 4.42, 7.41], "O65": [9.87, 4.87, 4.72], "O66": [2.33, 0.21, 0.18], "O71": [3.24, 0.38, 7.65], "O72": [7.72, 5.92, 9.68], "O76": [8.78, 4.8, 1.46], "O77": [1.35, 4.17, 3.08], "O78": [4.31, 4.79, 4.22], "O82": [1.8, 4.63, 10.58], "O83": [3.55, 2.48, 10.24], "O88": [9.65, 2.95, 10.03], "O89": [2.25, 10.05, 5.26], "O90": [4.69, 0.76, 1.58], "O91": [6.0, 2.59, 8.04], "O94": [5.32, 7.41, 3.39], "O100": [2.0, 1.08, 2.83], "O101": [5.11, 5.13, 10.1], "O103": [5.23, 5.06, 6.97]}}]}